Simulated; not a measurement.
{"formula": "In7S10", "space_group": "R32", "property": "spin–orbit splittings at the band edges", "method": {"name": "r²SCAN with spin–orbit coupling", "program": "dft", "known_error": "In our tests on 11 semiconductors with no atom heavier than tellurium, r²SCAN's split-off energies were typically 5% under the measured ones (in Carrier and Wei, arXiv:cond-mat/0403409), while its gaps are usually too narrow, and its spin splittings have had only one test against measurement (Sakano et al., arXiv:1205.3005)."}, "notes": ["The bands, and so the gap, were made self-consistent with spin–orbit coupling, with no atom moved.", "Coordinates of k are in the reciprocal axes of the conventional cell.", "The remaining notes are on the crystal's structure and ground state.", "The gap in r²SCAN+rVV10 is typically 20 to 30% too narrow, by our tests."], "structure": {"cell": {"a": 13.329, "c": 17.435}, "sites": [["In", "6c", 0, 0, 0.0782], ["In", "18f", -0.0034, 0.5718, 0.7475], ["In", "18f", 0.0937, 0.8954, 0.27], ["S", "6c", 0, 0, 0.3274], ["S", "9d", 0.3963, 0, 0], ["S", "9e", 0.8336, 0, 0.5], ["S", "18f", 0.0342, 0.5759, 0.3948], ["S", "18f", 0.0482, 0.1934, 0.1324]], "relaxed_in": "r²SCAN+rVV10", "starting_structure": "a guess, made by putting other elements into another crystal's structure, and relaxing or resizing it with learned potentials"}, "values": {"r²SCAN_gap_without_the_coupling_eV": 2.08, "r²SCAN_gap_with_the_coupling_eV": 2.09, "valence_top_at": "zone-boundary point k = (0.5, 0, 0.5)", "conduction_bottom_at": "Γ", "valence_spin_splitting_meV": 0, "valence_spin_splitting_coefficient_α_eV_Å": "under 0.05", "conduction_spin_splitting_meV": 0, "conduction_spin_splitting_coefficient_α_eV_Å": "under 0.05"}, "ground_state": {"method": "r²SCAN+rVV10", "program": "dft", "energy_above_hull_meV_per_atom": 64, "magnetic_order": "none"}, "notes_on_the_results": {"notes": ["Without the coupling, neither edge is a threefold level that lies clear of the other bands, so no split-off energy is given.", "Spins at the valence edge: the band's two branches lie within 1 meV of each other. Near the zone-boundary point k = (0.5, 0, 0.5) they have no splitting that is linear in k, or one with a coefficient under 0.05 eV Å. The fit gives about 0.010, which is too small to be resolved here.", "Spins at the conduction edge: the band's two branches lie within 1 meV of each other. Near Γ they have no splitting that is linear in k, or one with a coefficient under 0.05 eV Å. The fit gives about 0.023, which is too small to be resolved here."]}, "run_times": {"this_property": ["r²SCAN single point (34 atoms, 3×3×3 k-mesh): 30 s on 4 vCPUs (AMD EPYC).", "r²SCAN single point (34 atoms, 54 k-points): 24 s on 16 vCPUs (AMD EPYC).", "r²SCAN single point with band energies, 2 runs (34 atoms, 3×3×3 k-mesh): 34 s (bands at 19 k-points) and 37 s (bands at 25 k-points) on 16 vCPUs (AMD EPYC).", "r²SCAN+SOC single point with band energies (34 atoms, 3×3×3 k-mesh, with a search for the band edges over many further k-points): 3.1 min on 16 vCPUs (AMD EPYC).", "Together these used 77 vCPU-minutes."]}}